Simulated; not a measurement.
{"formula": "BaLaCuSe3", "space_group": "Cmcm", "property": "lattice thermal conductivity", "of": {"temperature_K": 300}, "method": {"name": "harmonic phonons by finite displacements in r²SCAN+rVV10", "program": "Our DFT code for the forces and phonopy 4.13 for the interpolation, with our own scripts for the force constants and sums", "known_error": "In our tests of r²SCAN, 11 of 136 crystals with a measured structure had an imaginary mode, and in 7 crystals whose lowest mode was at 20i to 73i cm⁻¹, VASP's lay within 9 cm⁻¹ of it."}, "notes": ["Wavevectors q are in the reciprocal axes of the conventional cell. After ≡ comes the shortest equivalent one.", "The remaining notes are on the crystal's structure and ground state.", "r²SCAN+rVV10 puts Cu's and Ag's filled d levels too high, so such a compound's gap is typically 0.6 to 1.1 eV too narrow, and can close."], "caution": "Some of these results are doubtful; see the notes after them.", "structure": {"cell": {"a": 4.277, "b": 13.887, "c": 11.127}, "sites": [["Ba", "4c", 0, 0.2545, 0.25], ["La", "4a", 0, 0, 0], ["Cu", "4c", 0, 0.5333, 0.25], ["Se", "4c", 0, 0.9312, 0.25], ["Se", "8f", 0, 0.3606, 0.5731]], "relaxed_in": "r²SCAN+rVV10", "starting_structure": "a calculated one from the Open Quantum Materials Database"}, "values": {"conductivity_W_per_m_K": null}, "ground_state": {"method": "r²SCAN+rVV10", "program": "our DFT code", "energy_above_hull_meV_per_atom": 0, "magnetic_order": "none"}, "notes_on_the_results": {"notes": ["No conductivity was calculated, since the Boltzmann equation needs every phonon to be real.", "There are imaginary modes at 1 of the 6 wavevectors that were calculated. The lowest calculated mode is 19i cm⁻¹ at the zone-boundary point q = (1, 0, 0) ≡ (0, 1, 0). It has 43% of its kinetic energy on Ba, 32% on Se and 21% on La, and moves the atoms mostly along c. Ba moves furthest. So the crystal would probably distort at 0 K, unless zero-point motion prevents it. Heat can make such a structure stable, which harmonic phonons can't show."]}, "run_times": {"this_property": ["Our DFT code, r²SCAN+rVV10 single point (12 atoms, 96 k-points): 20 s on 4 vCPUs (AMD EPYC).", "Our DFT code, r²SCAN+rVV10 single point, 55 runs: from 14 s (12 atoms, 96 k-points) to 59 s (24 atoms, 48 k-points) on 16 vCPUs, summing to 31 min.", "Our DFT code, r²SCAN DFPT permittivity and Born charges with their ground state (12 atoms, 81 k-points, further k-points of its own for the field's response): 43 s on 16 vCPUs (AMD EPYC).", "phonopy, phonon spectrum and thermal properties from given force constants (12 atoms): 5 s on 4 vCPUs (Intel Xeon).", "phonopy, phonon density of states from given force constants (12 atoms): 3 s on 4 vCPUs (Intel Xeon).", "Together these used 8.5 vCPU-hours."]}}